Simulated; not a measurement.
{"formula": "Ca3Ce2ThAs6", "space_group": "C2/m", "property": "Bader charges", "method": {"name": "r²SCAN+rVV10, with Bader's analysis of the density", "program": "our DFT code", "known_error": "In our tests on over 100 crystals, our DFT code's and VASP's mean charges of an element differed by 0.01 e in the median, and by about 0.3 e at most, in perchlorates, where our DFT code's match a calculation with all the electrons."}, "notes": ["A Bader charge is not an oxidation state: in a salt it's usually smaller, and in an alloy it also counts how the atoms share the space.", "Our own script averages the atoms' charges, and gives any maximum of the density on a bond between two like atoms of a non-metal or metalloid to those atoms.", "The values leave out spin–orbit coupling.", "The remaining notes are on the crystal's structure and ground state.", "r²SCAN leaves the 4f electron of trivalent Ce at the Fermi level, which can make an insulator a metal. A partly filled 4f shell has several states in r²SCAN, and a calculation can end in one that is up to 0.1 eV per atom above the lowest."], "caution": "The crystal's structure or ground state is in some doubt; see the notes after the results.", "values": {"mean_charges_e": {"Ca": 1.44, "Ce": 1.67, "Th": 2.0, "As": -1.61}, "mean_basin_volumes_Å3": {"Ca": 14.4, "Ce": 20.4, "Th": 22.9, "As": 35.4}}, "structure": {"cell": {"a": 7.353, "b": 12.74, "c": 7.241, "beta": 109.79}, "sites": [["Ca", "2a", 0, 0, 0], ["Ca", "4g", 0, 0.3337, 0], ["Ce", "4h", 0, 0.1668, 0.5], ["Th", "2d", 0, 0.5, 0.5], ["As", "4i", 0.2418, 0, 0.7376], ["As", "8j", 0.2478, 0.3313, 0.7371]], "relaxed_in": "r²SCAN+rVV10", "starting_structure": "a calculated one from the Alexandria database"}, "ground_state": {"method": "r²SCAN+rVV10", "program": "our DFT code", "energy_above_hull_meV_per_atom": 1, "magnetic_order": "none"}, "notes_on_the_results": {"notes": ["The remaining notes are on the crystal's structure and ground state.", "At its size, the gap in r²SCAN+rVV10 is typically 20 to 40% too narrow, by our tests, and can be under half the real one.", "Its Ce comes out tetravalent, with no moment, which is doubtful in a compound without N, O, F or Cl: in our tests Ce was trivalent in all 30 such compounds that had a gap and a measured structure, though most of their formulas ask for that. So the real crystal, if it exists, may have moments on Ce, and then a narrower gap or none, whatever the method's usual error."]}, "run_times": {"this_property": ["Our DFT code, r²SCAN+rVV10 single point with Bader charges (12 atoms, 5×5×5 k-mesh): 24 s on 16 vCPUs (AMD EPYC)."]}}